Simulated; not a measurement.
{"formula": "Ba2Pd(AsO4)2", "space_group": "C2/m", "property": "refractive index and optical absorption", "method": {"name": "r²SCAN by independent particles, moved to HSE06's gap, without excitons, local fields, phonons or spin–orbit coupling", "program": "dft", "known_error": "In our tests on 54 crystals with direct gaps over 1.2 eV, it missed the refractive index measured below the gap by 3% on average, while Abbe numbers were about a quarter too high, and absorption near the edge was often only half the measured."}, "notes": ["If this gap lies between the filled and the empty d levels of Pd, excitations within that shell can absorb light far below it.", "The onsets share the error of HSE06's gap. We have no test on such crystals, and in our tests on nine compounds of Pd, Pt or Ir without moments, none an oxide, fluoride or chloride, HSE06 missed the measured gap by 0.3 eV on average, either way.", "Coordinates of k are in the reciprocal axes of the conventional cell.", "The remaining notes are on the crystal's structure and ground state.", "In our tests on compounds of Rh, Ir, Pd, Pt or Au with oxygen or a halogen, the gap in r²SCAN was typically 30 to 50% narrower than HSE06's, which may itself be too wide."], "caution": "Some of these results are doubtful; see the notes after them.", "structure": {"cell": {"a": 12.477, "b": 5.365, "c": 7.104, "beta": 106.21}, "sites": [["Ba", "4i", 0.3284, 0, 0.2849], ["Pd", "2a", 0, 0, 0], ["As", "4i", 0.3644, 0, 0.7946], ["O", "4i", 0.2336, 0, 0.6441], ["O", "4i", 0.4567, 0, 0.6657], ["O", "8j", 0.1268, 0.2488, 0.0512]], "relaxed_in": "r²SCAN", "starting_structure": "a calculated one, made by putting other elements into a structure from the Materials Project or the Crystallography Open Database and relaxing it with the learned potential PET-OMat"}, "values": {"refractive_index_at_long_wavelengths": 1.74, "electronic_permittivity": 3.04, "refractive_index_at_589_nm": 1.77, "refractive_index_at_589_nm_by_polarisation": {"at 4° from c": 1.72, "along b": 1.78, "nearly perpendicular to the bc plane": 1.81}, "birefringence_at_long_wavelengths": 0.078, "birefringence_at_589_nm": 0.089, "abbe_number": 41, "onset_of_direct_absorption_at_1_per_μm_eV": 5.02, "onset_above_band_gap_eV": 1.35, "onset_of_direct_absorption_at_10_per_μm_eV": 5.53, "direct_absorption_at_589_nm_per_μm": 0, "efficiency_of_an_ideal_solar_cell_0.5_μm_thick_by_direct_absorption_percent": 0.0}, "ground_state": {"method": "r²SCAN", "program": "dft", "energy_above_hull_meV_per_atom": 13, "magnetic_order": "none"}, "notes_on_the_results": {"notes": ["Every transition is moved up by 1.67 eV, which makes the least direct gap 3.67 eV, as in HSE06. That is also its band gap.", "The transition across r²SCAN's least direct gap, at the zone-boundary point k = (0.5, 0.5, 0), is forbidden or nearly so: its Kane energy 2|p|²/m is under 0.01 eV. The first transition at that point whose mean Kane energy is 1 eV or more lies 2.94 eV higher.", "Direct absorption that is under 1 per μm, but can still matter in a thick piece, begins at the least direct gap of 3.67 eV.", "Some polarisation reaches 1 per μm at 3.95 eV, but from 4.32 to 5.00 eV none does, and only at 5.80 eV do they all. The first polarisation lies perpendicular to the bc plane and the last at 17° from c, 72° apart. In between, the strongest absorption falls back to 0.17 per μm, at 4.96 eV.", "Up to 11 eV, the mean ε₂, smoothed, has peaks of 2.6 at 6.5 eV, 2.0 at 7.6 eV and 3.4 at 10.2 eV.", "A weaker band lies below the main absorption, and the onset at 1 per μm may be either's."]}, "run_times": {"this_property": ["HSE06 single point with band energies (13 atoms, 48 k-points, bands at 3 k-points): 26 s on 16 vCPUs (AMD EPYC).", "r²SCAN single point with independent-particle optics, 2 runs (13 atoms, 100 k-points): 17 s (1 k-point for the optics, 36 empty bands) and 7.8 min (61 empty bands) on 4 vCPUs (AMD EPYC).", "Together these used 39 vCPU-minutes."]}}